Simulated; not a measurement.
{"formula": "Ga4SnSb2Se", "space_group": "I-42m", "property": "point defect", "of": {"defect": "interstitial H"}, "method": {"name": "HSE06 supercell at one k-point, with the atoms held where r²SCAN+rVV10 left them after a search in PBEsol, and corrected for its size", "program": "VASP 6.6.1, with our DFT code for the band gap and the permittivities, and pydefect 0.10.1 for the correction", "known_error": "Hydrogen's levels were 0.09 eV from measured ones on average in eight semiconductors."}, "notes": ["A shallow level's depth isn't the hybrid's own, since the model takes its mass and permittivity from the study in r²SCAN.", "The remaining notes are on the crystal's structure and ground state.", "The ground state's two gaps alone don't show whether spin–orbit coupling has inverted the bands.", "With spin–orbit coupling a gap in r²SCAN+rVV10 is usually too narrow, unless the bands are inverted, so it needn't be nearer the real one than the gap without."], "caution": "Some of these results are doubtful; see the notes after them.", "structure": {"cell": {"a": 6.032, "c": 12.081}, "sites": [["Ga", "8i", 0.2473, 0.2473, 0.3778], ["Sn", "2a", 0, 0, 0], ["Sb", "4d", 0, 0.5, 0.25], ["Se", "2b", 0, 0, 0.5]], "relaxed_in": "r²SCAN+rVV10", "starting_structure": "a calculated one from the Alexandria database"}, "values": {"host_band_gap_eV": 0.67, "stable_charges": [1, 0], "transition_levels": [{"charges": "+1/0", "above_valence_band_eV": 0.67, "below_conduction_band_eV": 0.0, "kind": "shallow donor"}]}, "ground_state": {"method": "r²SCAN+rVV10", "program": "our DFT code", "energy_above_hull_meV_per_atom": 47, "magnetic_order": "none"}, "notes_on_the_results": {"notes": ["Charges from +1 to −1 were calculated, in a supercell of 48 atoms whose images lie 11.3 Å apart. There, at one mean-value k-point, away from Γ, VASP relaxed 13 defect structures with PBEsol, and then, with r²SCAN+rVV10, the best at each charge that the defect held. A relaxation stops, often at its first step in the second functional, once it is predicted to gain under 4 meV more in the first or 8 meV in the second, and that gain is counted. One that runs out of steps may have up to 50 meV left. The size correction (after Kumagai and Oba) uses a static permittivity of 16.0 to 17.5 by axis, from our DFT code's perturbation theory with r²SCAN. That functional gives this crystal a direct gap of only 0.35 eV, so the permittivity is a rough one, from a coarse k-mesh that avoids the points of high symmetry.", "VASP then ran HSE06 on three of the defect's structures and on the perfect cell, with the atoms held. Those are the states that were stable in r²SCAN or might become so, and the hybrid hasn't tested any other charge. The valence-band top is the perfect cell's highest level, moved by r²SCAN's step from its k-point to the true top, and the gap of 0.7 eV is HSE06's by our DFT code. These values leave out spin–orbit coupling, which narrows the ground state's gap by 0.12 eV.", "As the Fermi level rises through the gap, the defect's charge goes from +1 to 0. (+1/0) is shallow: no deeper state of its electron was found, and a hydrogen-like model with a calculated band mass of 0.061 free-electron masses binds it by under 0.01 eV. No negative state was found to be stable in the gap (though the crossing (+1/−1) lies only 0.10 eV inside the conduction band).", "Counting from the valence-band top, the study from r²SCAN+rVV10's energies, in the same gap, has (+1/−1) at 0.60 eV.", "At a charge of +1, it has 1 Ga at 1.65 Å and 1 Sn at 1.79 Å.", "Only its likeliest places were calculated, so a lower one may have been missed. With so narrow a gap in r²SCAN the bands are far from parabolic, so the band mass is rough, and so is a shallow level's depth. Only the nearest neighbours are listed, so longer bonds may be left out.", "The remaining notes are on the crystal's structure and ground state.", "In r²SCAN+rVV10, a gap as narrow as this crystal's is often half the real one, or less."]}, "run_times": {"this_property": ["Our DFT code, r²SCAN single point, 2 runs (8 atoms): 7 s (75 k-points) and 12 s (200 k-points) on 4 vCPUs (AMD EPYC).", "Our DFT code, r²SCAN single point with band energies, 4 runs (8 atoms, 5×5×5 k-mesh): from 6 s (bands at 4 k-points) to 19 s (bands at 70 k-points) on 4 vCPUs, summing to 44 s.", "Our DFT code, HSE06 single point with band energies (8 atoms, 75 k-points, bands at 2 k-points): 41 s on 16 vCPUs (AMD EPYC).", "Our DFT code, r²SCAN DFPT permittivity and Born charges with their ground state (8 atoms, 75 k-points): 9.6 min on 4 vCPUs (AMD EPYC 9R45).", "Our DFT code, r²SCAN DFPT Γ-point phonons with their ground state (8 atoms, 75 k-points): 12 min on 16 vCPUs (AMD EPYC).", "pydefect, finite-size charge corrections, 15 runs: 2 to 4 s each on 4 vCPUs, summing to 41 s.", "Its runs, timed or not, include those on the perfect crystal, and the semilocal search for the defect's structures."]}}